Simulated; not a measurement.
{"formula": "Cr2SeSCl2", "space_group": "Pmm2", "property": "effective masses", "method": {"name": "r²SCAN+rVV10 without spin–orbit coupling or phonons, as the bare bands' conductivity masses, averaged over each edge's carriers at 300 K", "program": "The DFT code and BoltzTraP2 26.3.1", "known_error": "We have no test on magnets, whose masses depend strongly on the functional."}, "notes": ["The layers lie in the ab plane.", "A carrier's mass is the harmonic mean over directions.", "The distance to the next band is the least at one k-point, among the states within 0.1 eV of the edge.", "A density-of-states mass is that of one band with both spins which would hold as many carriers.", "The moments are held in their order, which a real crystal may have lost at 300 K. Another order, even of nearly the same energy, can halve or double a heavy mass.", "Coordinates of k are in the reciprocal axes of the conventional cell.", "The remaining notes are on the crystal's structure and ground state.", "Without a U, the gap in r²SCAN+rVV10 of a compound with moments on an open d shell can be several times too narrow.", "r²SCAN+rVV10 can choose the wrong magnetic order, or give one to a crystal that really has none."], "caution": "Some of these results are doubtful; see the notes after them.", "values": {"electron_mass_mₑ": 0.5, "electron_masses_by_direction_mₑ": {"along b": 0.17, "along a": 10, "along c": 38}, "electron_mass_within_layers_mₑ": 0.33, "electron_density_of_states_mass_mₑ": 2.3, "effective_density_of_conduction_states_at_300_K_per_cm3": 8.9e+19, "conduction_bottom_at": "near k = (0, 0, 0.2)", "distance_to_the_next_conduction_band_of_its_spin_eV": 0.01, "distance_to_the_conduction_bottom_of_the_other_spin_eV": 1.19, "hole_mass_mₑ": 0.61, "hole_masses_by_direction_mₑ": {"along b": 0.34, "along a": 0.54, "along c": 11}, "hole_mass_within_layers_mₑ": 0.41, "hole_density_of_states_mass_mₑ": 1.3, "effective_density_of_valence_states_at_300_K_per_cm3": 3.9e+19, "valence_top_at": "Γ", "distance_to_the_next_valence_band_of_its_spin_eV": 0.12, "distance_to_the_valence_top_of_the_other_spin_eV": 0.01}, "structure": {"cell": {"a": 3.473, "b": 4.918, "c": 7.254}, "sites": [["Cr", "1a", 0, 0, 0], ["Cr", "1d", 0.5, 0.5, 0.2875], ["Se", "1b", 0, 0.5, 0.0438], ["S", "1c", 0.5, 0, 0.2277], ["Cl", "1b", 0, 0.5, 0.5086], ["Cl", "1c", 0.5, 0, 0.7773]], "relaxed_in": "r²SCAN+rVV10", "starting_structure": "a calculated one, made by putting other elements into a structure from the Materials Project or the Crystallography Open Database and relaxing it with the learned potential PET-OMat"}, "ground_state": {"method": "r²SCAN+rVV10", "program": "dft", "energy_above_hull_meV_per_atom": 24, "magnetic_order": "ferromagnetic", "kind_of_order_is_decided_in_this_method": false}, "notes_on_the_results": {"notes": ["HSE06 puts the conduction bottom at Γ, so the electrons' masses may differ from these.", "The remaining notes are on the crystal's structure and ground state.", "The magnetic order is undecided, since the lowest states are too close to rank with confidence."]}, "run_times": {"this_property": ["r²SCAN+rVV10 single point with band energies, 6 runs (6 atoms, 320 k-points, spin-polarised): from 9 s (bands at 246 k-points) to 34 s (bands at 320 k-points) on 16 vCPUs, summing to 2.2 min.", "r²SCAN+rVV10 single point with band energies (6 atoms, 320 k-points, bands at 1 k-point, spin-polarised): 34 s on 4 vCPUs (Intel Xeon).", "BoltzTraP2, band interpolation and Boltzmann transport (6 atoms, 7 bands, 762 irreducible k-points): 37 s on 4 vCPUs (AMD EPYC).", "Together these used 40 vCPU-minutes."]}}